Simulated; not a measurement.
{"formula": "CoNiP2", "space_group": "Pmc2_1", "property": "plasma frequency and Fermi velocity", "method": {"name": "r²SCAN", "program": "The DFT code and BoltzTraP2 26.3.1", "known_error": "In our tests on 28 metals, its plasma frequencies missed the measured ones by 13% in the median and were mostly too high, most of all in the magnets Fe and FeSn, at 1.7 and 2.6 times the measured."}, "notes": ["BoltzTraP2 interpolated the bands from 1304 irreducible k-points. The sums over the Fermi surface are at 300 K, without spin–orbit coupling. The plasma frequency is Drude's, unscreened. All electrons are taken to have one mean free path λ, which isn't calculated. Correlations that make electrons heavier are left out.", "These are the figures of the magnetic order that is given, and can change much with that order.", "The remaining notes are on the crystal's structure and ground state.", "r²SCAN puts the magnetic metals Cr, Fe and Co too low in energy beside many of their compounds, so one that has been made can seem unstable, most of all where that element is among its competing phases."], "caution": "The crystal's structure or ground state is in some doubt; see the notes after the results.", "structure": {"cell": {"a": 3.326, "b": 5.738, "c": 4.956}, "sites": [["Co", "2a", 0, 0.037, 0], ["Ni", "2b", 0.5, 0.4655, 0.0094], ["P", "2a", 0, 0.3247, 0.3], ["P", "2b", 0.5, 0.1635, 0.7126]], "relaxed_in": "r²SCAN", "starting_structure": "a guess, made by putting other elements into another crystal's structure, and relaxing or resizing it with learned potentials"}, "values": {"plasma_frequency_eV": 3.51, "rms_fermi_velocity_1e5_m_per_s": 3.41, "resistivity_times_mean_free_path_1e-16_ohm_m2": 15.0, "lowest_plasma_frequency_eV": 3.31, "highest_plasma_frequency_eV": 3.62, "resistivity_times_mean_free_path_along_best_axis_1e-16_ohm_m2": 13.9, "resistivity_times_mean_free_path_along_worst_axis_1e-16_ohm_m2": 16.7}, "ground_state": {"method": "r²SCAN", "program": "dft", "energy_above_hull_meV_per_atom": 90, "magnetic_order": "antiferromagnetic"}, "notes_on_the_results": {"notes": ["The plasma frequency is 3.62 eV along c, 3.58 along a and 3.31 along b, with a root mean square of 3.51. On their own k-mesh, these sums have 0.48 states per eV and atom at the Fermi level.", "The resistivity times λ is 13.9 × 10⁻¹⁶ Ω m² along a, 14.7 along c and 16.7 along b, with a harmonic mean of 15.0.", "The remaining notes are on the crystal's structure and ground state.", "DFT often gives a metal weak moments that the real one lacks, so this one's may not be real."]}, "run_times": {"this_property": ["r²SCAN single point with band energies, 10 runs (16 atoms, 504 k-points, spin-polarised): from 41 s (bands at 195 k-points) to 2.2 min (bands at 435 k-points) on 16 vCPUs, summing to 14 min.", "BoltzTraP2, band interpolation and Boltzmann transport, 4 runs (16 atoms, 16 bands): from 4 s (79 irreducible k-points) to 11 s (1,304 irreducible k-points) on 4 vCPUs (AMD EPYC), summing to 26 s.", "Together these used 3.9 vCPU-hours."]}}